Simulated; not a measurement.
{"fragment": "CH3NC(CH3)NC", "formula": "C4H6N2", "face": "Co(0001)", "about": "Part of a network of reactions for the thermal atomic layer deposition of Co on itself. The slab was cut from the crystal at rev-vdW-DF2's lattice (a = 2.478, c = 4.003 Å), and is 6.0 Å thick, with its lowest 50% of atoms held. It's a magnet in rev-vdW-DF2, with up to 1.7 μB on an atom, and the learned potentials that proposed its structures take no spin. In rev-vdW-DF2's tests of this slab with Cl, CO and an adatom, a finer k-mesh than the energies' moved an energy of adsorption by up to 0.02 eV (1.2%), a wider cell (where the site was the same) by 0.01 eV (0.7%), and more held layers by 0.02 eV (0.9%), where the percentages are of those energies' mean size. r²SCAN+rVV10 makes the clean slab a stronger magnet than rev-vdW-DF2 does (1.80 μB an atom against 1.67), and can stand apart on it: counted from CH₄ and H₂, it puts a C atom 0.67 eV higher, against at most 0.13 on the pure metals without spin.", "method": "Plane-wave PAW DFT. rev-vdW-DF2 made the structures and vibrations, from starts that learned potentials proposed, and r²SCAN+rVV10, optB88-vdW and RPBE are single points on those structures. optB88-vdW is close kin to rev-vdW-DF2, so their agreement shows little, and RPBE has no dispersion, so it binds large fragments too weakly. A star marks what is adsorbed. Each fragment is alone in its cell on a clean face, where a film that grows is crowded and rough. Energies are electronic, with no zero-point energy unless they say so. The slab is Co64, with its lowest 32 atoms held, in a cell of 0.85 nm² by 25 Å, with a dipole correction. Its k-mesh is 2×2 shifted for structures and 3×3 shifted for energies, which are extrapolated from a Gaussian smearing of 0.2 eV. Each energy had a search for lower electronic states. rev-vdW-DF2's also tested for a magnet, and the other methods have spin only where it found one. Free molecules and solids were relaxed in rev-vdW-DF2 too, in cells and meshes of their own, and each method has one cutoff for them and the slab. Atoms count as bonded within 1.22 times the sum of their covalent radii plus 0.1 Å, and hollows of different stacking aren't told apart. Wavenumbers are with the slab held still, so by the reduced mass the stretch of a bond to one of its atoms is too low, by up to about half where that atom is much the lighter.", "search": "The learned potential PET-MAD relaxed 112 starts, which were made by docking it at random sites. It then tried 96 changes to the lowest. Another learned potential relaxed 144 more starts. DFT relaxed 5 of the proposed structures.", "known_errors": ["Against 9 binding energies of H, O and small molecules on Ru, Rh and Ir, derived from measurements, the mean absolute error was 0.33 eV (29% of the mean size) in rev-vdW-DF2, 0.49 (43%) in r²SCAN+rVV10, 0.33 (29%) in optB88-vdW and 0.29 (25%) in RPBE. In rev-vdW-DF2, all of them were too strong. RPBE's error is mostly that of NH₃ and two alkanes, which it binds too weakly or not at all. In rev-vdW-DF2, 7 differences between them of over 0.2 eV (0.61 on average) were 25% off, and 100% had the right sign. So rev-vdW-DF2 missed our pass mark (0.2 eV and 25%, with differences under 50% off and 85% right in sign). Trends between faces are barely tested. No measured case had a halogen, a precursor or a large ligand, or was on Mo or a compound.", "A random 75 early fragments were searched again, about three times as hard and from another seed. In rev-vdW-DF2 that found a state over 0.1 eV lower (3% of a mean formation energy) in 6 of them, by at most 0.8 eV. The larger ones among them had had about 50 to 65 starts on PET-MAD, where later ones have 112."], "first_starts_that_became_something_else_on_PET-MAD": {"CH3CNCH3* + CN*": 3, "CH3NC(CH2)NC* + H*": 1}, "formation_energy_eV": {"reaction": "4 CH4(g) + 2 NH3(g) → CH3NC(CH3)NC* + 8 H2(g)", "rev-vdW-DF2": 4.3, "r²SCAN+rVV10": 5.23, "optB88-vdW": 4.19, "RPBE": 6.23, "range": "2.04 eV, 41% of their mean size (1.04 eV without RPBE)", "signs": "agree"}, "in_rev-vdW-DF2": {"bonded": "C to 3 Co; N to 1 Co", "bonds_to_the_slab_Å": {"C1–Co(s)": [1.9, 1.91, 1.91], "N8–Co(s)": [1.97]}, "own_bonds_Å": {"C1–N2": 1.29, "N2–C3": 1.35, "C3–C4": 1.5, "C3–N8": 1.33, "N8–C9": 1.47}, "bader_charge_e": -0.66, "bader_charges_e": {"C1": 0.16, "N2": -1.23, "C3": 1.02, "C4": 0.03, "N8": -1.07, "C9": 0.31}, "work_function_eV": {"clean": 5.21, "with_it": 4.2}, "d_band_centre_of_the_bonded_atoms_when_clean_eV": -1.39, "moment_of_the_cell_μB": {"clean": 106.89, "with_it": 105.16}, "largest_move_of_a_slab_atom_Å": 0.25, "wavenumbers_cm-1": "49 66 96 118 151 212 214 283 297 317 362 392 553 556 600 810 977 1006 1054 1065 1101 1295 1333 1363 1398 1416 1418 1442 1443 1464 2894 2948 2953 2970 2995 3067", "poses_and_their_eV_above_it_on_the_structures_mesh": [["C to 3 Co; N to 1 Co", 0.0], ["C to 3 Co; N to 1 Co", 0.03], ["C to 3 Co; N to 1 Co; C to 1 Co; N to 2 Co", 0.52]], "structure_Å": "C1 0.00 0.00 1.24; N2 0.30 0.17 2.48; C3 1.39 0.79 2.98; C4 1.47 0.83 4.48; H5 2.37 0.33 4.85; H6 0.59 0.34 4.90; H7 1.51 1.87 4.85; N8 2.34 1.33 2.21; C9 3.45 1.96 2.94; H10 3.98 1.24 3.58; H11 4.18 2.36 2.21; H12 3.10 2.80 3.56; Co(s) -1.32 -0.77 0.10; Co(s) 1.19 -0.80 -0.02; Co(s) -0.10 1.43 -0.02; Co(s) 2.39 1.37 0.25"}, "run_times": ["a search for a fragment's poses with the learned potential PET-MAD (76 atoms): 759 s on 16 vCPUs (Intel Xeon).", "relaxations with a learned potential, and not DFT (76 atoms): 28 s on one shared H100.", "rev-vdW-DF2 relaxation of a slab, 6 runs (64 to 76 atoms): 82 to 638 s each on 16 vCPUs (AMD EPYC, Intel Xeon).", "rev-vdW-DF2 single point on a slab, with a search for lower electronic states, 3 runs (64 to 76 atoms): 125 to 828 s each on 16 vCPUs (AMD EPYC, Intel Xeon).", "r²SCAN+rVV10 single point on a slab, with a search for lower electronic states, 2 runs (64 to 76 atoms): 301 to 373 s each on 16 vCPUs (AMD EPYC).", "optB88-vdW single point on a slab, with a search for lower electronic states, 2 runs (64 to 76 atoms): 136 to 221 s each on 16 vCPUs (AMD EPYC).", "RPBE single point on a slab, with a search for lower electronic states, 2 runs (64 to 76 atoms): 103 to 151 s each on 16 vCPUs (AMD EPYC).", "rev-vdW-DF2 force constants of an adsorbate by finite differences in the DFT code, 2 runs (76 atoms): 814 to 1,550 s each on 16 vCPUs (AMD EPYC, Intel Xeon)."]}